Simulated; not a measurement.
{"formula": "La6ScTe8", "space_group": "R-3", "property": "orbital make-up of the electronic states", "method": {"name": "r²SCAN+rVV10, with Löwdin's projections of the states", "program": "our DFT code", "known_error": "In our tests on 61 crystals, our DFT code and VASP agreed within 0.05 eV on a centre and 1 point on a share nine times in ten, but another choice of orbitals often changes a share by 10 to 60% of itself, and typically moves a centre by 0.1 eV, or by 0.3 for an early metal's d and 0.7 for a metal's p."}, "notes": ["Our DFT code projects the states on free atoms' orbitals, made orthogonal by Löwdin's method, and our own script averages over energy, so counts and shares are approximate.", "A shell's centre is the mean energy of the middle 80% of its filled states, over all its element's atoms, and its marks are the means around their 10% and 90% points. Its count includes its share of the bonds, so a formally empty shell has one too.", "Energies are from the Fermi level, and states are counted down to −12 eV, or −17 for La 5d, Sc 3d, Te 5s and Te 5p. A shell may have gaps between its marks, so its centre is a mean and needn't be a level. Weight in a distant band can pull a mark far out, and the centre too.", "Densities of states are of both spins, and are converged to about 5%, except beside narrow peaks and in dips. Those at the Fermi level are averaged over about 0.1 eV, so beside a steep edge they take in its tail.", "The rest of the states lies in shells that aren't named, such as most elements' outer s, or in no orbital, as between the atoms. Most metals' empty p shells aren't projected on, so their neighbours' counts and shares take in part of that weight.", "The d shells of La and Sc are wide enough to take in part of the neighbours' states, so their weight in the filled states and at the Fermi level can be too high.", "The f shell of La is empty in the free atom, so its count is mixed in from other states, and its weight in the filled states and at the Fermi level depends much on the projection.", "These states are calculated without spin–orbit coupling, which would split Te 5p.", "The remaining notes are on the crystal's structure and ground state.", "r²SCAN+rVV10 can give a metal moments that are too large, or that the real one lacks, and can choose the wrong order."], "structure": {"cell": {"a": 9.449, "c": 19.276}, "sites": [["La", "18f", -0.0018, 0.385, 0.9196], ["Sc", "3a", 0, 0, 0], ["Te", "6c", 0, 0, 0.3285], ["Te", "18f", 0.0041, 0.2634, 0.0876]], "relaxed_in": "r²SCAN+rVV10", "starting_structure": "a calculated one from the Alexandria database"}, "values": {"filled_shells": {"La 5d": {"electrons_per_atom": 2.1, "centre_eV": null, "lower_mark_eV": null, "upper_mark_eV": -0.3}, "La 4f": {"electrons_per_atom": 0.2, "centre_eV": -2.36, "lower_mark_eV": -4.4, "upper_mark_eV": -0.2}, "Sc 3d": {"electrons_per_atom": 1.9, "centre_eV": -2.46, "lower_mark_eV": null, "upper_mark_eV": -0.2}, "Te 5s": {"electrons_per_atom": 1.6, "centre_eV": -12.06, "lower_mark_eV": -12.4, "upper_mark_eV": -11.7}, "Te 5p": {"electrons_per_atom": 4.4, "centre_eV": -3.76, "lower_mark_eV": -5.1, "upper_mark_eV": -2.5}}, "states_at_the_fermi_level_per_eV_per_atom": 0.4, "mean_states_per_eV_per_atom_in_ranges_from_the_fermi_level": {"−1.5 to 0 eV": 0.22, "−0.3 to 0 eV": 0.45, "0 to 0.3 eV": 0.71, "0 to 1.5 eV": 2.85}, "shares_at_the_fermi_level_percent": {"La 5d": 61, "Sc 3d": 16, "La 4f": 11, "Te 5p": 6, "Te 5s": 1, "the rest": 7}, "states_at_the_fermi_level_per_eV_per_atom_of_its_element": {"La 5d": 0.61, "La 4f": 0.11, "Sc 3d": 0.96, "Te 5s": 0.005, "Te 5p": 0.042}}, "ground_state": {"method": "r²SCAN+rVV10", "program": "our DFT code", "energy_above_hull_meV_per_atom": 86, "magnetic_order": "antiferromagnetic"}, "notes_on_the_results": {"notes": ["Part of La 5d lies far down, among the s bands, which pull its lower mark down to −9.0 eV, and can pull its centre too, which comes out at −3.26 eV, so neither is given as a value.", "Part of Sc 3d lies far down, among the s bands, which pull its lower mark down to −6.6 eV, so that isn't given as a value.", "Within 1.5 eV of the Fermi level the density of states, per eV and atom and averaged over about 0.1 eV, is highest (11.03) at the upper end of that range. Unaveraged, it is under 0.002, as in a gap or a very light band, from about −2.03 to −0.83 eV."]}, "run_times": {"this_property": ["Our DFT code, r²SCAN+rVV10 single point with density of states (30 atoms, 5×5×5 k-mesh, 8×8×8 k-mesh for the density of states, spin-polarised): 9.0 min on 16 vCPUs (Intel Xeon)."]}}